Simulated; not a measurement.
{"formula": "Y6RhSe5", "space_group": "C2/m", "property": "Bader charges", "method": {"name": "r²SCAN, with Bader's analysis of the density", "program": "our DFT code", "known_error": "In our tests on over 100 crystals, our DFT code's and VASP's mean charges of an element differed by 0.01 e in the median, and by about 0.3 e at most, in perchlorates, where our DFT code's match a calculation with all the electrons."}, "notes": ["A Bader charge is not an oxidation state: in a salt it's usually smaller, and in an alloy it also counts how the atoms share the space.", "Our own script averages the atoms' charges, and gives any maximum of the density on a bond between two like atoms of a non-metal or metalloid to those atoms.", "Electrons between the atoms, as in an electride, count as an atom's unless the density has a maximum there."], "caution": "The crystal's structure or ground state is in some doubt; see the notes after the results.", "values": {"mean_charges_e": {"Y": 1.73, "Rh": -2.65, "Se": -1.54}, "mean_basin_volumes_Å3": {"Y": 16.0, "Rh": 34.8, "Se": 32.3}}, "structure": {"cell": {"a": 7.119, "b": 12.319, "c": 7.084, "beta": 109.66}, "sites": [["Y", "4i", 0.2343, 0, 0.7595], ["Y", "8j", 0.2341, 0.1569, 0.2348], ["Rh", "2a", 0, 0, 0], ["Se", "2d", 0, 0.5, 0.5], ["Se", "4g", 0, 0.3346, 0], ["Se", "4h", 0, 0.1759, 0.5]], "relaxed_in": "r²SCAN", "starting_structure": "a calculated one from the Alexandria database"}, "ground_state": {"method": "r²SCAN", "program": "our DFT code", "energy_above_hull_meV_per_atom": 0, "magnetic_order": "ferromagnetic", "kind_of_order_is_decided_in_this_method": false}, "notes_on_the_results": {"notes": ["The remaining notes are on the crystal's structure and ground state.", "The magnetic order is undecided, since a rougher run with opposed spins, which are slight within the atomic spheres, ended near or below parallel spins and wasn't followed up. DFT often gives a metal weak moments that the real one lacks, so this one's may not be real."]}, "run_times": {"this_property": ["Our DFT code, r²SCAN single point with Bader charges (12 atoms, 288 k-points, spin-polarised): 81 s on 16 vCPUs (AMD EPYC)."]}}